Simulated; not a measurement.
{"formula": "HfTi2Ni2Pd2As4", "space_group": "Pm", "property": "plasma frequency and Fermi velocity", "method": {"name": "r²SCAN", "program": "The DFT code and BoltzTraP2 26.3.1", "known_error": "In our tests on 28 metals, its plasma frequencies missed the measured ones by 13% in the median and were mostly too high, most of all in the magnets Fe and FeSn, at 1.7 and 2.6 times the measured."}, "notes": ["BoltzTraP2 interpolated the bands from 819 irreducible k-points. The sums over the Fermi surface are at 300 K, without spin–orbit coupling. The plasma frequency is Drude's, unscreened. All electrons are taken to have one mean free path λ, which isn't calculated. Correlations that make electrons heavier are left out."], "caution": "Some of these results are doubtful; see the notes after them.", "structure": {"cell": {"a": 6.289, "b": 3.79, "c": 7.384, "beta": 89.98}, "sites": [["Hf", "1a", 0, 0, 0], ["Ti", "1b", 0.0812, 0.5, 0.3703], ["Ti", "1b", 0.5779, 0.5, 0.5043], ["Ni", "1a", 0.8974, 0, 0.6287], ["Ni", "1b", 0.6982, 0.5, 0.1266], ["Pd", "1a", 0.4082, 0, 0.2406], ["Pd", "1b", 0.1649, 0.5, 0.7422], ["As", "1a", 0.2995, 0, 0.5616], ["As", "1a", 0.7976, 0, 0.3223], ["As", "1b", 0.3057, 0.5, 0.0554], ["As", "1b", 0.7574, 0.5, 0.8069]], "relaxed_in": "r²SCAN", "starting_structure": "a calculated one from the Open Quantum Materials Database"}, "values": {"plasma_frequency_eV": 0.88, "rms_fermi_velocity_1e5_m_per_s": 1.86, "resistivity_times_mean_free_path_1e-16_ohm_m2": 132, "lowest_plasma_frequency_eV": 0.6, "highest_plasma_frequency_eV": 1.04, "resistivity_times_mean_free_path_along_best_axis_1e-16_ohm_m2": 95.4, "resistivity_times_mean_free_path_along_worst_axis_1e-16_ohm_m2": 272}, "ground_state": {"method": "r²SCAN", "program": "dft", "energy_above_hull_meV_per_atom": 42, "magnetic_order": "none"}, "notes_on_the_results": {"notes": ["The plasma frequency is 1.04 eV along b, 0.93 at 25° from a and 0.60 at 16° from [10−1], with a root mean square of 0.88. On their own k-mesh, these sums have 0.14 states per eV and atom at the Fermi level.", "The resistivity times λ is 95.4 × 10⁻¹⁶ Ω m² along b, 116 at 24° from a and 272 at 17° from [10−1], with a harmonic mean of 132.", "In this method it has few carriers, whose number rests on a slight overlap of the bands, so these figures are only rough."]}, "run_times": {"this_property": ["r²SCAN single point with band energies, 5 runs (11 atoms, 270 k-points): from 17 s (bands at 124 k-points) to 73 s (bands at 819 k-points) on 16 vCPUs, summing to 3.3 min.", "BoltzTraP2, band interpolation and Boltzmann transport, 3 runs (11 atoms): from 3 s (4 bands, 124 irreducible k-points) to 4 s (5 bands, 819 irreducible k-points) on 4 vCPUs (AMD EPYC), summing to 10 s.", "Together these used 53 vCPU-minutes."]}}